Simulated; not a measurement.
{"formula": "Fe2Co2Al", "space_group": "R-3m", "property": "relaxed structure and formation energy", "method": {"name": "r²SCAN", "program": "dft", "known_error": "On magnetic metals in our tests, it missed measured formation enthalpies by 0.08 eV per atom and volumes by 2% on average. Its competing phases and elements may have used one too. Put on one zero, their energies agreed within 0.13 meV per atom in nine of ten, but about one magnetic run in fifty ended in another state."}, "notes": ["A learned potential took the relaxation's first steps, and DFT finished it. No distortion of lower symmetry was looked for, except any that an order of spins or orbitals brings, so the crystal may be unstable against one.", "The hull is built from a list of measured and predicted phases of these elements, in the same method. Most of those were relaxed by a learned potential and then loosely by DFT, which in a few left the potential's cell as it was.", "In our tests the cohesive energies of 22 transition metals missed by 0.4 eV per atom on average, and a compound carries its elements' errors in proportion.", "The states at the Fermi level are averaged over about 0.1 eV.", "The formation energy is relative to ferromagnetic bcc Fe, ferromagnetic fcc Co (lower in r²SCAN than its usual form) and fcc Al.", "Our list of phases has no other structure of this formula, so none was compared.", "r²SCAN puts the magnetic metals Cr, Fe and Co too low in energy beside many of their compounds, so one that has been made can seem unstable, most of all where that element is among its competing phases. In our tests, the formation energies of CoSb, Co₂P, Zr₂Co, HfCo₂, FeGe, FeSi and Cr₃Si lay about 0.1 to 0.2 eV per atom above measured ones, but those of Pt's alloys with Cr or Fe (CrPt₃, FePt, FePt₃ and Fe₃Pt) lay about as far below.", "r²SCAN can give a metal moments that are too large, or that the real one lacks, and can choose the wrong order."], "values": {"formation_energy_eV_per_atom": -0.281, "energy_above_hull_meV_per_atom": 40, "cohesive_energy_eV_per_atom": 4.76, "band_gap_eV": 0.0, "states_at_fermi_level_per_eV_per_atom": 0.41, "unenhanced_sommerfeld_coefficient_mJ_per_K2_per_mol_of_atoms": 0.96, "density_g_per_cm3": 7.34, "volume_Å3_per_atom": 11.61, "magnetic_order": "ferromagnetic", "kind_of_order_is_decided_in_this_method": true, "net_moment_μB_per_formula_unit": 8.51, "dimensions_of_bonding": 3, "is_polar": false, "nearest_neighbours_Å": {"Fe–Co": 2.42, "Co–Al": 2.47}, "neighbours": {"Fe": "7 Co (3 at 2.42, 1 at 2.45 and 3 at 2.88 Å), 3 Fe at 2.53 Å and 4 Al (1 at 2.59 and 3 at 2.80 Å)", "Co": "7 Fe (3 at 2.42, 1 at 2.45 and 3 at 2.88 Å), 1 Co at 2.43 Å and 3 Al at 2.47 Å", "Al": "6 Co at 2.47 Å and 8 Fe (2 at 2.59 and 6 at 2.80 Å)"}, "lowest_mixture_of_other_formulas": [{"formula": "Co2FeAl", "space_group": "Fm-3m", "share_of_atoms": 0.711, "formation_energy_eV_per_atom": -0.393, "structure_is_from": "the Materials Project"}, {"formula": "Fe5Co2", "space_group": "R-3m", "share_of_atoms": 0.156, "formation_energy_eV_per_atom": -0.146, "structure_is_from": "Alexandria"}, {"formula": "Fe5Al", "space_group": "C2/m", "share_of_atoms": 0.133, "formation_energy_eV_per_atom": -0.138, "structure_is_by_analogy": true}], "energy_above_that_mixture_meV_per_atom": 40}, "structure": {"cell": {"a": 4.01, "c": 12.512}, "sites": [["Fe", "6c", 0, 0, 0.2072], ["Co", "6c", 0, 0, 0.4031], ["Al", "3a", 0, 0, 0]], "relaxed_in": "r²SCAN", "before_relaxation": {"source": "a calculated one from the Alexandria database", "space_group": "R-3m", "cell": {"a": 4.009, "c": 12.523}, "sites": [["Fe", "6c", 0, 0, 0.2039], ["Co", "6c", 0, 0, 0.4017], ["Al", "3a", 0, 0, 0]]}}, "notes_on_the_results": {"notes": ["The relaxed crystal is itself among the listed phases, one from Alexandria."]}, "run_times": {"relaxation_and_ground_state": ["The learned potential PET-OMat, first guess at the structure, which DFT may not use (5 atoms): 18 s on 4 vCPUs (AMD EPYC).", "r²SCAN single point, 9 runs: from 6 s (5 atoms, 196 k-points, spin-polarised) to 16 s (5 atoms, 1,600 k-points, spin-polarised) on 4 vCPUs (AMD EPYC), summing to 90 s.", "r²SCAN single point, 11 runs (spin-polarised): from 7 s (10 atoms, 400 k-points, light settings) to 25 s (20 atoms, 360 k-points) on 16 vCPUs (AMD EPYC), summing to 2.0 min.", "r²SCAN relaxation, 5 runs (spin-polarised): from 9 s (10 atoms, 392 k-points, 6 steps) to 40 s (20 atoms, 168 k-points, 7 steps) on 16 vCPUs (AMD EPYC), summing to 93 s.", "r²SCAN single point, 3 runs (spin-polarised, light settings): from 1.7 min (5 atoms, 800 k-points) to 4.7 min (10 atoms, 400 k-points) on 4 vCPUs (AMD EPYC), summing to 9.8 min.", "r²SCAN single point (10 atoms, 400 k-points, spin-polarised, light settings): 2.3 min on 16 vCPUs (AMD EPYC).", "r²SCAN single point with band energies (5 atoms, 1,600 k-points, bands at 366 k-points, spin-polarised): 10 s on 16 vCPUs (AMD EPYC).", "Together these used 2.4 vCPU-hours."]}}